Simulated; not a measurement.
{"what": "The passage of one Ir atom through monolayer 1H-MoS₂ with a vacancy of one Mo and three of its S neighbours (cut from the upper face).", "series": ["Metals through monolayer 1H-MoS₂ with a vacancy of one Mo and three of its S neighbours (cut from the upper face) (the metal changes)", "Ir through openings in monolayer 1H-MoS₂ (the opening changes)"], "method": "Plane-wave PAW DFT in our DFT code, with a smooth cutoff about 570 eV, Gaussian smearing of 0.01 eV, a dipole correction and a search for lower electronic states at each minimum and top. Structures, and every value that names no other method, are from r²SCAN+rVV10 on Γ alone, at its own lattice constant. The values of HSE06+rVV10, rev-vdW-DF2, RPBE are single points at those structures, and not their own minima or saddles. HSE06's rVV10 has our DFT code's own fitted damping. RPBE has no dispersion. Each value under energies includes the change that r²SCAN+rVV10 gave on a Γ-centred 3×3 k-mesh. The periodic cell is neutral, with one guest, and the sheet free-standing, with no substrate, metal film or field. Energies are static, with no zero-point or thermal terms, and with collinear spin and no spin–orbit coupling.", "search": "The learned potential PET-MAD-S 1.6 proposed the structures: it dropped the atom on up to ten spots of each face (or of one, where they're alike) and put it at 16 random places in the sheet, all within 2.4 Å of the defect's middle. The minima and tops given here were then relaxed in r²SCAN+rVV10, with every atom free and the cell fixed, the tops by a climbing elastic band. The atom was also dropped into the widest channel in r²SCAN+rVV10 itself. The path is the lowest over all those hops, which may be joined through copies by symmetry. Hops that looked far lower than the highest weren't climbed. No path was tried on which the atom stays behind in place of one of the sheet's, so a lower route may exist.", "lab_check": "The barriers are unchecked, as we found no measured one for a metal's passage through a known opening. Against related measurements, mostly on supported sheets or bulk crystals, r²SCAN+rVV10 missed two of our marks. Taking a top under the free atom's energy plus 0.3 eV as passable, it gave 4 of 5 reported outcomes (3 of them inferred with DFT's help), but not the only one that was blocked, Au at bilayer silica. For K on graphene it gave a binding 46% (0.46 eV) stronger, and a height just over 7% lower, than those on graphite, against marks of 25% and 7%. It met our marks on 6 bond lengths in graphene's holes (1.2% off on average; 4 are EXAFS fits of N-doped carbon powders) and on adatoms' sites and magnetism (5 of 6 right, but not Co's site).", "known_errors": "The search can miss a lower path or minimum. A second one, with other random starts and twice the effort, moved 5 of 58 random cases' barriers by over 0.1 eV: one down by 0.4 eV (53%), and four up by 8 to 14%. Another learned potential led DFT to a barrier over 0.1 eV lower in 2 of 27 (by 4 to 5%), and to such a deeper minimum in 1 of 28 (by 7% of its binding). Cells about twice as large moved 10 barriers by 0.05 eV on average (1.5% of their mean, but 45% of the smallest), and their binding energies by up to 7%, though the cases that depend most on the k-mesh weren't among them. In 4 cases VASP, on the same structures, differed by up to 0.02 eV in the barrier (at most 8%) and up to 0.13 eV in the binding energy (29% of that one).", "definitions": "A minimum counts if the guest has pulled none of the sheet's atoms from its place and lies within 3.2 Å of the defect's axis, or else only where no other was found. A landing is the lowest such one that an atom dropped from that side relaxed into, which can lie within the sheet, or at which the proposed paths stopped at over 2.1 Å from the middle on that side, if the way from there has the same top. A barrier is the path's top over that landing, so it leaves out the energy to get away again afterwards. The binding energy is the free atom's and the empty sheet's, less that of the deepest minimum that counts, which needn't lie on the path. A height is over the sheet's middle plane, as that lies about the atom. The solid metal is fcc Ir.", "doubts": ["Some of these results are doubtful; see the notes after them."], "empty_sheet": {"cell": "Mo26S51", "unstrained_lattice_constant_A": 3.172, "faces_are_alike": false, "widest_straight_channel_radius_to_the_nuclei_A": 1.73, "cell_moment_muB": {"r²SCAN+rVV10": 0.0, "HSE06+rVV10": 0.0, "rev-vdW-DF2": 0.0, "RPBE": 0.0}, "highest_filled_and_lowest_empty_level_from_the_upper_vacuum_eV": {"r²SCAN+rVV10": [-5.88, -4.88], "HSE06+rVV10": [-6.18, -4.74]}, "about": "This is the lowest form that was found from starts near the plain cut. One whose atoms have hopped to other sites could be lower.", "largest_move_as_the_opening_relaxed_A": 2.43, "rebuilt": "Its lowest form that was found, which is used here, has moved one S from a height of -1.6 to 0.8 Å."}, "free_atom_moment_muB": {"r²SCAN+rVV10": 3.0, "HSE06+rVV10": 3.0, "rev-vdW-DF2": 3.0, "RPBE": 3.0}, "outcome": "In r²SCAN+rVV10 the opening holds the atom 4.9 eV more tightly than the perfect sheet does, so getting away costs more than passing.", "energies": {"barrier_from_above_eV": {"r²SCAN+rVV10": 0.05, "HSE06+rVV10": 0.09, "rev-vdW-DF2": 0.01, "RPBE": 0.0}, "barrier_from_below_eV": {"r²SCAN+rVV10": 0.12, "HSE06+rVV10": 0.15, "rev-vdW-DF2": 0.04, "RPBE": 0.05}, "binding_energy_eV": {"r²SCAN+rVV10": 8.09, "HSE06+rVV10": 7.94, "rev-vdW-DF2": 8.25, "RPBE": 7.19}, "top_over_the_free_atom_eV": {"r²SCAN+rVV10": -7.97, "HSE06+rVV10": -7.79, "rev-vdW-DF2": -8.21, "RPBE": -7.14}, "deepest_minimum_over_the_solid_metal_eV": {"r²SCAN+rVV10": -0.51}, "top_over_the_solid_metal_eV": {"r²SCAN+rVV10": -0.39}, "deepest_minimum_over_an_adatom_on_the_perfect_sheet_eV": {"r²SCAN+rVV10": -4.89, "HSE06+rVV10": -4.91, "rev-vdW-DF2": -4.79, "RPBE": -4.75}, "top_over_an_adatom_on_the_perfect_sheet_eV": {"r²SCAN+rVV10": -4.78, "HSE06+rVV10": -4.76, "rev-vdW-DF2": -4.76, "RPBE": -4.7}}, "agreement": {"barrier_from_above": "The 4 functionals span 0.09 eV, and agree on the sign.", "binding_energy": "The 4 functionals span 1.06 eV (13% of r²SCAN+rVV10's value), and agree on the sign.", "top_over_the_free_atom": "The 4 functionals span 1.07 eV (13% of r²SCAN+rVV10's value), and agree on the sign."}, "landing_from_above": {"height_A": -0.07, "nearest_neighbours_A": {"S": [2.27, 2.28, 2.29], "Mo": [2.83, 2.85, 3.1]}, "guest_hirshfeld_moment_muB": 0.09, "guest_bader_charge_e": -0.13, "largest_move_of_a_sheet_atom_A": 0.57, "cell_moment_muB": {"r²SCAN+rVV10": 1.0, "HSE06+rVV10": 1.0, "rev-vdW-DF2": 1.0, "RPBE": 1.0}, "highest_filled_and_lowest_empty_level_from_the_upper_vacuum_eV": {"r²SCAN+rVV10": [-5.7, -5.37], "HSE06+rVV10": [-6.07, -5.24]}}, "landing_from_below": {"height_A": -0.39, "nearest_neighbours_A": {"S": [2.28, 2.28, 2.28], "Mo": [2.87, 2.87]}, "guest_hirshfeld_moment_muB": 0.34, "guest_bader_charge_e": -0.13, "largest_move_of_a_sheet_atom_A": 0.74, "cell_moment_muB": {"r²SCAN+rVV10": 3.0, "HSE06+rVV10": 3.0, "rev-vdW-DF2": 1.0, "RPBE": 1.0}, "highest_filled_and_lowest_empty_level_from_the_upper_vacuum_eV": {"r²SCAN+rVV10": [-5.67, -5.41], "HSE06+rVV10": [-6.0, -5.28]}}, "top_of_the_path": {"height_A": -0.12, "nearest_neighbours_A": {"S": [2.28, 2.28, 2.29], "Mo": [2.94, 2.96, 3.1, 3.13]}, "guest_hirshfeld_moment_muB": 0.14, "guest_bader_charge_e": -0.14, "largest_move_of_a_sheet_atom_A": 0.63, "cell_moment_muB": {"r²SCAN+rVV10": 1.0, "HSE06+rVV10": 1.0, "rev-vdW-DF2": 1.0, "RPBE": 1.0}, "about_the_moments": "On the finer k-mesh r²SCAN+rVV10 gives the cell 3.0 μB, so these moments, and the splitting of any levels, come partly from the coarser one.", "highest_filled_and_lowest_empty_level_from_the_upper_vacuum_eV": {"r²SCAN+rVV10": [-5.67, -5.44], "HSE06+rVV10": [-6.02, -5.33]}, "energy_of_bending_the_sheet_alone_eV": 1.57}, "path": {"about": "From above to below, in r²SCAN+rVV10, without the finer mesh. Energies count from the landing from above, and the images' include the smearing's entropy.", "steps": [{"minimum_eV": 0.0, "height_A": -0.07, "nearest_neighbours_A": {"S": [2.27, 2.28, 2.29], "Mo": [2.83, 2.85, 3.1]}}, {"hop": "climbed", "top_eV": 0.07, "images_height_A": [-0.07, -0.12, -0.16, -0.3, -0.39], "images_eV": [0.0, 0.07, 0.05, 0.0, -0.04], "images_cell_moment_muB": [1.0, 1.0, 3.0, 3.0, 3.0]}, {"minimum_eV": -0.04, "height_A": -0.39, "nearest_neighbours_A": {"S": [2.28, 2.28, 2.28], "Mo": [2.87, 2.87]}}], "crosses_this_far_from_the_axis_A": 0.3}, "structures": {"about": "Cartesian positions in Å, from r²SCAN+rVV10, of the guest and of 24 of the sheet's atoms about its way.", "cell": [[14.276, 8.242, 0.0], [-14.276, 8.242, 0.0], [0.0, 0.0, 17.0]], "empty": ["Mo 3.17 0.05 -0.02", "S 4.70 -0.86 1.54", "S -3.02 1.74 1.44", "S -3.20 1.85 -1.69", "S 1.18 -0.68 0.83", "Mo -1.60 2.76 -0.19", "S 0.07 1.60 -1.20", "S -1.56 4.50 1.46", "S -1.61 4.60 -1.66", "Mo 1.65 2.79 -0.08", "S 3.13 1.86 1.53", "S 3.20 1.80 -1.61", "S 1.57 4.56 1.51", "S 1.64 4.57 -1.62", "Mo -1.59 -2.82 -0.08", "S -0.04 -3.64 1.53", "S 0.04 -3.67 -1.61", "Mo 1.54 -2.77 -0.02", "S -3.16 -3.64 1.51", "S -3.14 -3.70 -1.62", "S -4.68 -0.89 1.46", "S -4.79 -0.90 -1.66", "Mo -3.19 0.00 -0.19", "S -1.35 -0.86 -1.20"], "landing_from_above": ["Ir -0.24 0.18 -0.07", "Mo 3.09 -0.02 0.02", "S 4.69 -0.88 1.57", "S -2.97 1.72 1.45", "S -3.17 1.83 -1.68", "S 1.28 -0.75 1.38", "Mo -1.51 2.70 -0.16", "S 0.05 1.77 -1.67", "S -1.52 4.48 1.45", "S -1.60 4.57 -1.66", "Mo 1.54 2.72 -0.13", "S 3.06 1.84 1.52", "S 3.15 1.75 -1.59", "S 1.54 4.51 1.47", "S 1.61 4.56 -1.65", "Mo -1.58 -2.71 -0.12", "S -0.07 -3.58 1.53", "S 0.07 -3.60 -1.60", "Mo 1.56 -2.68 0.03", "S -3.14 -3.60 1.48", "S -3.13 -3.68 -1.64", "S -4.62 -0.91 1.45", "S -4.74 -0.90 -1.65", "Mo -3.07 -0.03 -0.16", "S -1.46 -0.93 -1.64"], "landing_from_below": ["Ir 0.23 -0.13 -0.32", "Mo 3.07 -0.01 0.03", "S 4.70 -0.87 1.57", "S -3.02 1.74 1.46", "S -3.18 1.84 -1.68", "S 1.40 -0.81 1.52", "Mo -1.56 2.69 -0.16", "S 0.06 1.72 -1.64", "S -1.54 4.47 1.46", "S -1.60 4.55 -1.65", "Mo 1.57 2.71 -0.11", "S 3.09 1.84 1.53", "S 3.15 1.76 -1.60", "S 1.55 4.51 1.48", "S 1.61 4.55 -1.64", "Mo -1.57 -2.71 -0.11", "S -0.05 -3.59 1.53", "S 0.05 -3.61 -1.60", "Mo 1.54 -2.66 0.03", "S -3.13 -3.59 1.48", "S -3.13 -3.67 -1.64", "S -4.64 -0.90 1.46", "S -4.74 -0.89 -1.65", "Mo -3.11 0.01 -0.16", "S -1.46 -0.91 -1.64"], "top_of_the_path": ["Ir -0.12 0.09 -0.12", "Mo 3.08 0.00 0.02", "S 4.68 -0.87 1.57", "S -2.97 1.72 1.45", "S -3.17 1.83 -1.68", "S 1.32 -0.76 1.44", "Mo -1.52 2.68 -0.17", "S 0.05 1.75 -1.68", "S -1.53 4.46 1.45", "S -1.60 4.56 -1.65", "Mo 1.54 2.70 -0.13", "S 3.07 1.84 1.52", "S 3.15 1.75 -1.60", "S 1.54 4.50 1.47", "S 1.61 4.55 -1.64", "Mo -1.57 -2.69 -0.12", "S -0.06 -3.58 1.53", "S 0.05 -3.60 -1.60", "Mo 1.54 -2.67 0.03", "S -3.13 -3.58 1.48", "S -3.13 -3.67 -1.64", "S -4.62 -0.91 1.45", "S -4.74 -0.90 -1.65", "Mo -3.08 -0.03 -0.16", "S -1.47 -0.91 -1.66"]}, "notes_on_the_results": {"doubts": ["The top is a crossing of two electronic states, and not a smooth saddle. Other functionals would put that crossing elsewhere, so their single points there are probably too low."]}, "run_times": ["relaxation with r²SCAN+rVV10 in our DFT code (3 atoms): 6 s on 8 vCPUs (AMD EPYC).", "starting structures, relaxed by the learned potential PET-MAD-S 1.6 (77 atoms): 66 s on 4 vCPUs (AMD EPYC).", "r²SCAN+rVV10 relaxations in our DFT code, with searches for lower electronic states, 30 runs (77 to 78 atoms): 94 to 1,679 s each on 16 vCPUs (AMD EPYC, Intel Xeon).", "a search for resting places and paths, by the learned potential PET-MAD-S 1.6 (78 atoms): 302 s on 8 vCPUs (AMD EPYC).", "r²SCAN+rVV10 climbing elastic band in our DFT code, with a search for lower electronic states at its top (78 atoms): 2,478 s on 16 vCPUs (AMD EPYC).", "single points in our DFT code, with searches for lower electronic states, by r²SCAN+rVV10, rev-vdW-DF2, RPBE, 5 runs (1 to 78 atoms): 139 to 2,726 s each on 16 vCPUs (AMD EPYC).", "HSE06+rVV10 single point in our DFT code, started from r²SCAN+rVV10's, with searches for lower electronic states, 5 runs (1 to 78 atoms): 32 to 158 s each on one H200.", "single points in our DFT code, with searches for lower electronic states, by r²SCAN+rVV10 (77 atoms): 637 s on 16 vCPUs (AMD EPYC).", "r²SCAN+rVV10 relaxation of the solid metal in our DFT code (1 atoms): 9 s on 8 vCPUs (AMD EPYC)."]}